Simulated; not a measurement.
{"formula": "Sr2MgH6", "space_group": "P-3m1", "property": "point defect", "of": {"defect": "Sc on Mg's site"}, "method": {"name": "HSE06 supercell at one k-point, with the atoms held where r²SCAN left them after a search in PBEsol, and corrected for its size", "program": "VASP 6.6.1, with our DFT code for the band gap and the permittivities, and pydefect 0.10.1 for the correction"}, "notes": ["Charges from +1 to −3 were calculated, in a supercell of 54 atoms whose images lie 9.5 Å apart. There, at one mean-value k-point, away from Γ, VASP relaxed 25 defect structures with PBEsol, and then, with r²SCAN, the best at each charge that the defect held. A relaxation stops, often at its first step in the second functional, once it is predicted to gain under 4 meV more in the first or 8 meV in the second, and that gain is counted. One that runs out of steps may have up to 50 meV left. The size correction (after Kumagai and Oba) uses a static permittivity of 11.9 to 17.2 by axis.", "Where Sc has a partly filled d or f shell, its levels are less sure, since its structures and spins come from semilocal functionals, and a hybrid too can misplace such a shell.", "Each charge's spin was chosen at a k-point that splits degenerate levels, and in PBEsol unless another came close there, so a higher one may be the true one. Only the nearest neighbours are listed, so longer bonds may be left out.", "The remaining notes are on the crystal's structure and ground state.", "The gap in r²SCAN is typically 20 to 30% too narrow, by our tests."], "caution": "Some of these results are doubtful; see the notes after them.", "structure": {"cell": {"a": 5.471, "c": 4.187}, "sites": [["Sr", "2d", "1/3", "2/3", 0.2636], ["Mg", "1a", 0, 0, 0], ["H", "6i", 0.1767, 0.8233, 0.7652]], "relaxed_in": "r²SCAN", "starting_structure": "a calculated one from the Materials Project"}, "values": {"host_band_gap_eV": 3.72, "stable_charges": null, "transition_levels": [{"charges": "+1/0", "above_valence_band_eV": null, "below_conduction_band_eV": null}, {"charges": "0/-1", "above_valence_band_eV": null, "below_conduction_band_eV": null}]}, "ground_state": {"method": "r²SCAN", "program": "our DFT code", "energy_above_hull_meV_per_atom": 5, "magnetic_order": "none"}, "notes_on_the_results": {"notes": ["VASP then ran HSE06 on three of the defect's structures and on the perfect cell, with the atoms held. Those are the states that were stable in r²SCAN or might become so, with any other spin that lay lowest in PBEsol but that neither of the two could hold, and the hybrid hasn't tested any other charge. The valence-band top is the perfect cell's highest level, moved by r²SCAN's step from its k-point to the true top, and the gap of 3.7 eV is HSE06's by our DFT code.", "As the Fermi level rises through the gap, the defect's charge seems to go from +1 to 0, then −1. (+1/0) isn't settled: at a charge of 0, the study in r²SCAN, with self-interaction taken out, traps its electron, and the hybrid binds it less than that study does, and by under 0.6 eV if at all, on a structure from that study. Whatever that state's energy, the charges +1 and −1 cross 3.41 eV above the valence-band top and 0.31 eV below the conduction-band bottom, so the donor level is at least that deep. (0/−1) isn't settled: at a charge of 0, the study in r²SCAN, with self-interaction taken out, traps its electron, and the hybrid binds it less than that study does, and by under 0.6 eV if at all, on a structure from that study. The charge of −1 may not be stable at all, since the state at a charge of 0 may lie lower.", "Counting from the valence-band top, the study from r²SCAN's energies, in the same gap, has (+1/0) at 2.69 eV. That study's energy at a charge of 0 isn't plain r²SCAN's, whose self-interaction tends to spread a carrier. The trapped electron's energy is taken from its orbital, as calculated in the same structure without that carrier. Not all of that study's levels are settled.", "At a charge of +1, it has 9 H at 1.93 to 2.22 Å, where Mg had 6 H at 1.94 Å, and lies 1.0 Å off the site. At a charge of −1, with two unpaired electrons and 76% of the atoms' spin on one Sc, it has 6 H at 2.07 Å, where Mg had 6 H at 1.94 Å.", "With self-interaction taken out, the study in r²SCAN traps an electron 1.03 eV from the conduction-band bottom, at a charge of 0. Methods can differ by half an eV or more on such a carrier, even on one structure.", "These further numbers aren't settled. A state at a charge of 0 isn't counted, since a carrier is bound less than in r²SCAN with its self-interaction taken out. If it is counted, then by HSE06's own states, at +1, 0 and −1, (+1/0) lies 0.45 eV below the conduction-band bottom, and (0/−1) lies 0.18 eV below the conduction-band bottom.", "No starting structure put a second electron into the first one's distortion, so a state with two may lie lower than any here, which would deepen its level or add one.", "HSE06 often makes so wide a gap too narrow, by a few tenths of an eV or, in the widest, by over 2 eV, so levels may lie further from one edge or both than is given, and one just inside the true gap may be missed."], "on_the_method": {"known_error": "Twenty donors' levels were 0.13 eV from measured ones on average, but the eight deeper than 0.1 eV were 0.3 off and the worst 1.2."}}, "run_times": {"this_property": ["Our DFT code, r²SCAN single point (9 atoms, 150 k-points): 7 s on 4 vCPUs (Intel Xeon).", "Our DFT code, HSE06 single point with band energies (9 atoms, 60 k-points, bands at 2 k-points): 7 s on 16 vCPUs (Intel Xeon).", "Our DFT code, r²SCAN single point with band energies (9 atoms, 189 k-points, bands at 4 k-points): 6 s on 4 vCPUs (Intel Xeon).", "Our DFT code, r²SCAN DFPT Γ-point phonons, permittivity and Born charges with their ground state (9 atoms, 150 k-points, further k-points of its own for the field's response): 10 s on 16 vCPUs (AMD EPYC).", "pydefect, finite-size charge corrections, 31 runs: 1 to 3 s each on 4 vCPUs, summing to 68 s.", "Its runs, timed or not, include those on the perfect crystal, and the semilocal search for the defect's structures."]}}